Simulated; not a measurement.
{"formula": "MnGeTeO6", "space_group": "P312", "property": "altermagnetism and spin splitting", "method": {"name": "r²SCAN+U (U = 1.7 eV on Mn)", "program": "dft", "known_error": "Its classing of a given order agreed with a second analysis for all 137 antiferromagnets in our tests, so it is as sure as the calculated order and structure."}, "notes": ["These values belong to the calculated collinear order, which may well not be the real one, and another order would have others.", "In the calculated order, spins are opposed in half of the Mn–Mn pairs at 4.70 Å and in 2/3 at 5.01 Å. The real crystal's pattern can be another.", "The values leave out spin–orbit coupling.", "The remaining notes are on the crystal's structure and ground state.", "In our tests on oxides of divalent Mn or Ni, the gap in r²SCAN with a U was mostly too narrow, by up to 1.8 eV.", "r²SCAN+U can choose the wrong magnetic order, or give one to a crystal that really has none."], "values": {"is_altermagnet": false, "largest_spin_moment_within_a_sphere_μB": 4.35}, "structure": {"cell": {"a": 5.012, "c": 4.697}, "sites": [["Mn", "1a", 0, 0, 0], ["Ge", "1d", "1/3", "2/3", 0.5], ["Te", "1f", "2/3", "1/3", 0.5], ["O", "6l", 0.0045, 0.3655, 0.7235]], "relaxed_in": "r²SCAN+U (U = 1.7 eV on Mn)", "starting_structure": "a calculated one from the Open Quantum Materials Database"}, "ground_state": {"method": "r²SCAN+U", "program": "dft", "energy_above_hull_meV_per_atom": 0, "magnetic_order": "antiferromagnetic"}, "notes_on_the_results": {"notes": ["It isn't an altermagnet, since a translation takes one spin's atoms to the other's, which makes the two spins' bands the same at every k-point. None of the orders that were searched is one."]}}